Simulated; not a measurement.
{"series": "A free film of monoclinic (P2₁/c) HfO2 with (101) faces, at its crystal's own lattice, bare", "what_changes": "the thickness", "about": "These values are gathered from the members' own records, and the series may have further members that aren't given here. A pair of members is compared in the methods that have both. The methods disagree on it if two put it in opposite orders, each by more than any stated margin, and it's otherwise too close to tell if one is within that margin. Signs are counted likewise. A percentage is null where the mean size is within the margin. Agreement between methods doesn't show that they're right.", "quantities": [{"quantity": "the mean surface energy of its two faces, in J/m²", "methods_and_checks": ["Single points, in VASP unless another code is named, on r²SCAN+rVV10 structures that the learned potential PET-MAD searched, at 0 K with static nuclei. One-shot HSE06 is HSE06's energy and levels on r²SCAN+rVV10's orbitals, without self-consistency. r²SCAN+rVV10's bare surface energies, as means over Wulff shapes, against 17 measured on oxides, nearly all by calorimetry on powders: 28% off on average (our mark is 25%), and 7 are too large in size; the changes between them are 79% off (mark 50%), and 37 of 49 go the right way. This missed our marks. The measurements disagree too: monoclinic ZrO2 has 3.45 J/m² by its heat of solution (Radha et al., 2009), and 1.93 by that of adsorbing water (Drazin and Castro, 2015). r²SCAN+rVV10's shifts of the outer atoms, against 18 from diffraction on TiO2, Al2O3, MgO and ZnO: 64% off on average (our mark is 40%), and 12 are too large in size; 16 of 18 have the right sign. This missed our marks. A search with twice the effort, from another seed, found a lower form, by over 0.02 J/m², in 0 of 40 bare films that keep their phase. The largest gain was 0.00 J/m², or 0% of their mean surface energy. The records give the forms so found, but a film with no such start may have missed as much."], "members": [{"member": "3 layers", "note": "It has left its phase, as it was cut."}, {"member": "5 layers", "r²SCAN+rVV10": 2.097, "r²SCAN": 1.839, "PBEsol": 1.746, "LDA": 2.025, "one-shot HSE06": 1.669, "HSE06": 1.664}, {"member": "7 layers", "r²SCAN+rVV10": 2.119, "r²SCAN": 1.866, "PBEsol": 1.76, "LDA": 2.01, "one-shot HSE06": 1.704, "HSE06": 1.698}, {"member": "8 layers", "r²SCAN+rVV10": 2.123, "r²SCAN": 1.869, "PBEsol": 1.762, "LDA": 2.01, "one-shot HSE06": 1.707, "HSE06": 1.701, "PBEsol in Quantum ESPRESSO": 1.743}, {"member": "12 layers", "r²SCAN+rVV10": 2.129, "r²SCAN": 1.873, "PBEsol": 1.765, "LDA": 2.011, "one-shot HSE06": 1.709}], "agreement": {"margin": 0.02, "all methods": {"on_each_member's_sign": {"agree": 4, "disagree": 0}, "on_each_pair's_order": {"agree": 0, "disagree": 0, "too_close_to_tell": 6}}, "r²SCAN against r²SCAN+rVV10": {"on_each_member's_sign": {"agree": 4, "disagree": 0}, "on_each_pair's_order": {"agree": 3, "disagree": 0, "too_close_to_tell": 3}, "mean_difference": -0.255, "mean_absolute_difference_as_percent_of_the_mean_size": 12.1, "mean_absolute_difference_in_changes_between_members_as_percent_of_their_mean_size": null}, "PBEsol against r²SCAN+rVV10": {"on_each_member's_sign": {"agree": 4, "disagree": 0}, "on_each_pair's_order": {"agree": 0, "disagree": 0, "too_close_to_tell": 6}, "mean_difference": -0.359, "mean_absolute_difference_as_percent_of_the_mean_size": 16.9, "mean_absolute_difference_in_changes_between_members_as_percent_of_their_mean_size": null}, "LDA against r²SCAN+rVV10": {"on_each_member's_sign": {"agree": 4, "disagree": 0}, "on_each_pair's_order": {"agree": 0, "disagree": 0, "too_close_to_tell": 6}, "mean_difference": -0.103, "mean_absolute_difference_as_percent_of_the_mean_size": 4.9, "mean_absolute_difference_in_changes_between_members_as_percent_of_their_mean_size": null}, "one-shot HSE06 against r²SCAN+rVV10": {"on_each_member's_sign": {"agree": 4, "disagree": 0}, "on_each_pair's_order": {"agree": 3, "disagree": 0, "too_close_to_tell": 3}, "mean_difference": -0.42, "mean_absolute_difference_as_percent_of_the_mean_size": 19.8, "mean_absolute_difference_in_changes_between_members_as_percent_of_their_mean_size": null}, "HSE06 against r²SCAN+rVV10": {"on_each_member's_sign": {"agree": 3, "disagree": 0}, "on_each_pair's_order": {"agree": 2, "disagree": 0, "too_close_to_tell": 1}, "mean_difference": -0.425, "mean_absolute_difference_as_percent_of_the_mean_size": 20.1, "mean_absolute_difference_in_changes_between_members_as_percent_of_their_mean_size": null}}}, {"quantity": "the film's energy over the compound's usual crystal, in meV per cation", "methods_and_checks": ["Single points, in VASP unless another code is named, on r²SCAN+rVV10 structures that the learned potential PET-MAD searched, at 0 K with static nuclei. One-shot HSE06 is HSE06's energy and levels on r²SCAN+rVV10's orbitals, without self-consistency. r²SCAN+rVV10's bare surface energies, as means over Wulff shapes, against 17 measured on oxides, nearly all by calorimetry on powders: 28% off on average (our mark is 25%), and 7 are too large in size; the changes between them are 79% off (mark 50%), and 37 of 49 go the right way. This missed our marks. The measurements disagree too: monoclinic ZrO2 has 3.45 J/m² by its heat of solution (Radha et al., 2009), and 1.93 by that of adsorbing water (Drazin and Castro, 2015). r²SCAN+rVV10's shifts of the outer atoms, against 18 from diffraction on TiO2, Al2O3, MgO and ZnO: 64% off on average (our mark is 40%), and 12 are too large in size; 16 of 18 have the right sign. This missed our marks. A search with twice the effort, from another seed, found a lower form, by over 0.02 J/m², in 0 of 40 bare films that keep their phase. The largest gain was 0.00 J/m², or 0% of their mean surface energy. The records give the forms so found, but a film with no such start may have missed as much."], "members": [{"member": "3 layers", "note": "It has left its phase, as it was cut.", "r²SCAN+rVV10": 1299.6, "r²SCAN": 1106.1, "PBEsol": 1038.4, "LDA": 1273.1, "one-shot HSE06": 979.5, "HSE06": 980.2}, {"member": "5 layers", "r²SCAN+rVV10": 1068.9, "r²SCAN": 937.3, "PBEsol": 890.0, "LDA": 1032.2, "one-shot HSE06": 850.5, "HSE06": 847.9}, {"member": "7 layers", "r²SCAN+rVV10": 771.6, "r²SCAN": 679.4, "PBEsol": 640.8, "LDA": 731.9, "one-shot HSE06": 620.4, "HSE06": 618.1}, {"member": "8 layers", "r²SCAN+rVV10": 676.3, "r²SCAN": 595.3, "PBEsol": 561.3, "LDA": 640.4, "one-shot HSE06": 543.7, "HSE06": 541.7}, {"member": "12 layers", "r²SCAN+rVV10": 452.2, "r²SCAN": 397.8, "PBEsol": 374.9, "LDA": 427.1, "one-shot HSE06": 362.8}], "agreement": {"margin": 3.0, "all methods": {"on_each_member's_sign": {"agree": 5, "disagree": 0}, "on_each_pair's_order": {"agree": 10, "disagree": 0}}, "r²SCAN against r²SCAN+rVV10": {"on_each_member's_sign": {"agree": 5, "disagree": 0}, "on_each_pair's_order": {"agree": 10, "disagree": 0}, "mean_difference": -111.0, "mean_absolute_difference_as_percent_of_the_mean_size": 12.9, "mean_absolute_difference_in_changes_between_members_as_percent_of_their_mean_size": 15.8}, "PBEsol against r²SCAN+rVV10": {"on_each_member's_sign": {"agree": 5, "disagree": 0}, "on_each_pair's_order": {"agree": 10, "disagree": 0}, "mean_difference": -153.0, "mean_absolute_difference_as_percent_of_the_mean_size": 17.9, "mean_absolute_difference_in_changes_between_members_as_percent_of_their_mean_size": 20.7}, "LDA against r²SCAN+rVV10": {"on_each_member's_sign": {"agree": 5, "disagree": 0}, "on_each_pair's_order": {"agree": 10, "disagree": 0}, "mean_difference": -32.8, "mean_absolute_difference_as_percent_of_the_mean_size": 3.8, "mean_absolute_difference_in_changes_between_members_as_percent_of_their_mean_size": 1.9}, "one-shot HSE06 against r²SCAN+rVV10": {"on_each_member's_sign": {"agree": 5, "disagree": 0}, "on_each_pair's_order": {"agree": 10, "disagree": 0}, "mean_difference": -182.0, "mean_absolute_difference_as_percent_of_the_mean_size": 21.4, "mean_absolute_difference_in_changes_between_members_as_percent_of_their_mean_size": 26.2}, "HSE06 against r²SCAN+rVV10": {"on_each_member's_sign": {"agree": 4, "disagree": 0}, "on_each_pair's_order": {"agree": 6, "disagree": 0}, "mean_difference": -207.0, "mean_absolute_difference_as_percent_of_the_mean_size": 21.7, "mean_absolute_difference_in_changes_between_members_as_percent_of_their_mean_size": 28.7}}}, {"quantity": "the film's gap, in eV", "methods_and_checks": ["Single points, in VASP unless another code is named, on r²SCAN+rVV10 structures that the learned potential PET-MAD searched, at 0 K with static nuclei. One-shot HSE06 is HSE06's energy and levels on r²SCAN+rVV10's orbitals, without self-consistency. The crystals' ionisation energies in HSE06, one-shot or self-consistent, against 9 from photoemission on oxides and GaN: 7% off on average (our mark is 10%), and 3 are too large in size; the changes between them are 71% off (mark 50%), and 24 of 27 go the right way. This missed our marks. A search with twice the effort, from another seed, found a lower form, by over 0.02 J/m², in 0 of 40 bare films that keep their phase. The largest gain was 0.00 J/m², or 0% of their mean surface energy. The records give the forms so found, but a film with no such start may have missed as much. One-shot gaps are wider than self-consistent ones by 10% in TiO2, 32% in CeO2, and within 5% of them in our other compounds that had both."], "members": [{"member": "3 layers", "note": "It has left its phase, as it was cut.", "r²SCAN+rVV10": 5.51, "one-shot HSE06": 6.77, "HSE06": 6.64}, {"member": "5 layers", "r²SCAN+rVV10": 4.7, "one-shot HSE06": 5.76, "HSE06": 5.63}, {"member": "7 layers", "r²SCAN+rVV10": 4.73, "one-shot HSE06": 5.7, "HSE06": 5.58}, {"member": "8 layers", "r²SCAN+rVV10": 4.65, "one-shot HSE06": 5.62, "HSE06": 5.5}, {"member": "12 layers", "r²SCAN+rVV10": 4.55, "one-shot HSE06": 5.52}], "agreement": {"margin": 0.05, "all methods": {"on_each_member's_sign": {"agree": 5, "disagree": 0}, "on_each_pair's_order": {"agree": 8, "disagree": 0, "too_close_to_tell": 2}}, "one-shot HSE06 against r²SCAN+rVV10": {"on_each_member's_sign": {"agree": 5, "disagree": 0}, "on_each_pair's_order": {"agree": 8, "disagree": 0, "too_close_to_tell": 2}, "mean_difference": 1.05, "mean_absolute_difference_as_percent_of_the_mean_size": 21.7, "mean_absolute_difference_in_changes_between_members_as_percent_of_their_mean_size": 33.5}, "HSE06 against r²SCAN+rVV10": {"on_each_member's_sign": {"agree": 4, "disagree": 0}, "on_each_pair's_order": {"agree": 4, "disagree": 0, "too_close_to_tell": 2}, "mean_difference": 0.94, "mean_absolute_difference_as_percent_of_the_mean_size": 19.2, "mean_absolute_difference_in_changes_between_members_as_percent_of_their_mean_size": 35.2}}}, {"quantity": "the crystal's ionisation energy through the film's faces, as their mean, in eV", "methods_and_checks": ["Single points, in VASP unless another code is named, on r²SCAN+rVV10 structures that the learned potential PET-MAD searched, at 0 K with static nuclei. One-shot HSE06 is HSE06's energy and levels on r²SCAN+rVV10's orbitals, without self-consistency. The crystals' ionisation energies in HSE06, one-shot or self-consistent, against 9 from photoemission on oxides and GaN: 7% off on average (our mark is 10%), and 3 are too large in size; the changes between them are 71% off (mark 50%), and 24 of 27 go the right way. This missed our marks. A search with twice the effort, from another seed, found a lower form, by over 0.02 J/m², in 0 of 40 bare films that keep their phase. The largest gain was 0.00 J/m², or 0% of their mean surface energy. The records give the forms so found, but a film with no such start may have missed as much. One-shot gaps are wider than self-consistent ones by 10% in TiO2, 32% in CeO2, and within 5% of them in our other compounds that had both."], "members": [{"member": "3 layers", "note": "It has left its phase, as it was cut."}, {"member": "5 layers", "r²SCAN+rVV10": 7.04, "one-shot HSE06": 7.78, "HSE06": 7.75}, {"member": "7 layers", "r²SCAN+rVV10": 6.35, "one-shot HSE06": 7.09, "HSE06": 7.01}, {"member": "8 layers", "r²SCAN+rVV10": 6.31, "one-shot HSE06": 7.05, "HSE06": 6.97}, {"member": "12 layers", "r²SCAN+rVV10": 6.27, "one-shot HSE06": 7.01}], "agreement": {"margin": 0.05, "all methods": {"on_each_member's_sign": {"agree": 4, "disagree": 0}, "on_each_pair's_order": {"agree": 4, "disagree": 0, "too_close_to_tell": 2}}, "one-shot HSE06 against r²SCAN+rVV10": {"on_each_member's_sign": {"agree": 4, "disagree": 0}, "on_each_pair's_order": {"agree": 4, "disagree": 0, "too_close_to_tell": 2}, "mean_difference": 0.74, "mean_absolute_difference_as_percent_of_the_mean_size": 11.4, "mean_absolute_difference_in_changes_between_members_as_percent_of_their_mean_size": 0.0}, "HSE06 against r²SCAN+rVV10": {"on_each_member's_sign": {"agree": 3, "disagree": 0}, "on_each_pair's_order": {"agree": 2, "disagree": 0, "too_close_to_tell": 1}, "mean_difference": 0.677, "mean_absolute_difference_as_percent_of_the_mean_size": 10.3, "mean_absolute_difference_in_changes_between_members_as_percent_of_their_mean_size": 6.8}}}, {"quantity": "the mean surface stress, in N/m", "methods_and_checks": ["Single points, in VASP unless another code is named, on r²SCAN+rVV10 structures that the learned potential PET-MAD searched, at 0 K with static nuclei. One-shot HSE06 is HSE06's energy and levels on r²SCAN+rVV10's orbitals, without self-consistency. It hasn't been checked against measurements. A search with twice the effort, from another seed, found a lower form, by over 0.02 J/m², in 0 of 40 bare films that keep their phase. The largest gain was 0.00 J/m², or 0% of their mean surface energy. The records give the forms so found, but a film with no such start may have missed as much."], "members": [{"member": "3 layers", "note": "It has left its phase, as it was cut."}, {"member": "5 layers", "r²SCAN+rVV10": 1.43}, {"member": "7 layers", "r²SCAN+rVV10": 0.73}, {"member": "8 layers", "r²SCAN+rVV10": 0.62}, {"member": "12 layers", "r²SCAN+rVV10": 0.43}]}]}